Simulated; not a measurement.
{"formula": "ZrNb2Ga", "space_group": "Cmcm", "property": "Bader charges", "method": {"name": "r²SCAN, with Bader's analysis of the density", "program": "our DFT code", "known_error": "In our tests on over 100 crystals, our DFT code's and VASP's mean charges of an element differed by 0.01 e in the median, and by about 0.3 e at most, in perchlorates, where our DFT code's match a calculation with all the electrons."}, "notes": ["A Bader charge is not an oxidation state: in a salt it's usually smaller, and in an alloy it also counts how the atoms share the space.", "Our own script averages the atoms' charges, and gives any maximum of the density on a bond between two like atoms of a non-metal or metalloid to those atoms.", "Electrons between the atoms, as in an electride, count as an atom's unless the density has a maximum there."], "caution": "The crystal's structure or ground state is in some doubt; see the notes after the results.", "structure": {"cell": {"a": 3.513, "b": 20.152, "c": 4.224}, "sites": [["Zr", "4c", 0, 0.1953, 0.25], ["Nb", "4c", 0, 0.5649, 0.25], ["Nb", "4c", 0, 0.9441, 0.25], ["Ga", "4c", 0, 0.3371, 0.25]], "relaxed_in": "r²SCAN", "starting_structure": "a calculated one from the Alexandria database"}, "values": {"mean_charges_e": {"Zr": 1.3, "Nb": 0.1, "Ga": -1.5}, "mean_basin_volumes_Å3": {"Zr": 16.6, "Nb": 17.9, "Ga": 22.3}}, "ground_state": {"method": "r²SCAN", "program": "our DFT code", "energy_above_hull_meV_per_atom": 26, "magnetic_order": "none"}, "notes_on_the_results": {"notes": ["The remaining notes are on the crystal's structure and ground state.", "The crystal's relaxation moved far from the starting structure."]}, "run_times": {"this_property": ["Our DFT code, r²SCAN single point with Bader charges (8 atoms, 640 k-points): 34 s on 4 vCPUs (AMD EPYC)."]}}